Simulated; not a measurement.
{"formula": "Nb2PtSe4S2", "space_group": "C2/m", "property": "one free layer's structure and bands, and the energy to peel it off the crystal", "method": {"name": "r²SCAN+rVV10", "program": "dft", "known_error": "In our tests its exfoliation energies lay within the wide scatter of measurements for three crystals and 35% under the one measurement for a fourth, and of gapless layers only graphene has been compared, whose work function it put 0.3 eV too low."}, "notes": ["The layer's values leave out spin–orbit coupling.", "The shortest contact between the crystal's layers is S–S.", "The layer was relaxed with about 14 Å of vacuum between its images, keeping its symmetry, and wasn't tested for distortions or unstable vibrations. Its cell is converged to about 0.3% by its stress, with any steps made between relaxations in fixed cells.", "The space group and the ground state are the bulk crystal's, as are the sizes of the errors in the later notes, though their warnings about the method hold for the layer too."], "caution": "Some of these results are doubtful; see the notes after them.", "values": {"exfoliation_energy_meV_per_Å2": 23.6, "exfoliation_energy_meV_per_atom": 82, "layer_band_gap_eV": 0.0, "layer_states_at_fermi_level_per_eV_per_atom": 0.15, "layer_band_overlap_eV": 0.7, "layer_work_function_eV": 5.4, "layer_magnetic_order": "none", "layer_thickness_between_outermost_nuclei_Å": 3.53, "layer_strain_when_freed_percent": {"least": -0.3, "greatest": 0.2}, "layer_spacing_in_the_crystal_Å": 6.07, "shortest_contact_between_layers_Å": 3.54}, "structure": {"free_layer": {"layer_group_in_its_standard_setting": "c2/m11", "cell": {"a": 3.35, "b": 9.507, "gamma": 100.15}, "columns": ["element", "x", "y", "height_Å"], "atoms": [["Pt", 0.0, 0.0, 0.0], ["Nb", 0.3537, 0.7073, -0.409], ["Nb", 0.6463, 0.2927, 0.409], ["Se", 0.1054, 0.2108, -1.46], ["Se", 0.758, 0.516, -1.367], ["Se", 0.242, 0.484, 1.367], ["Se", 0.8946, 0.7892, 1.46], ["S", 0.9191, 0.8381, -1.765], ["S", 0.0809, 0.1619, 1.765]], "relaxed_in": "r²SCAN+rVV10"}, "bulk_crystal": {"cell": {"a": 12.395, "b": 3.343, "c": 10.158, "beta": 115.15}, "sites": [["Pt", "2a", 0, 0, 0], ["Nb", "4i", 0.325, 0, 0.7161], ["Se", "4i", 0.0005, 0, 0.2422], ["Se", "4i", 0.3394, 0, 0.4541], ["S", "4i", 0.2068, 0, 0.1236]], "relaxed_in": "r²SCAN+rVV10", "starting_structure": "a calculated one from the Open Quantum Materials Database"}}, "ground_state": {"method": "r²SCAN+rVV10", "program": "dft", "energy_above_hull_meV_per_atom": 21, "magnetic_order": "none"}, "notes_on_the_results": {"notes": ["The layer's bands overlap only slightly, and the method makes gaps too narrow, so the real layer may have one."]}, "run_times": {"this_property": ["r²SCAN+rVV10 single point, 14 runs (9 atoms): from 10 s (102 k-points, cell with vacuum) to 35 s (1,122 k-points) on 16 vCPUs (AMD EPYC), summing to 6.3 min.", "r²SCAN+rVV10 relaxation in a fixed cell, 4 runs (9 atoms, 102 k-points, cell with vacuum): from 17 s to 20 s (both of those: 4 steps) on 16 vCPUs (AMD EPYC), summing to 72 s.", "r²SCAN+rVV10 single point with band energies, 3 runs (9 atoms, 102 k-points, cell with vacuum): from 14 s (bands at 28 k-points) to 19 s (bands at 50 k-points) on 16 vCPUs (AMD EPYC), summing to 50 s.", "Together these used 2.2 vCPU-hours."]}}